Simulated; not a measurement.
{"formula": "GeSi3O8", "space_group": "P3_221", "property": "point defect", "of": {"defect": "P on Si's site", "site": ["Si", "3a", 0.7296, 0, "2/3"]}, "method": {"name": "DD-RSH-CAM supercell at one k-point, with the atoms held where r²SCAN left them after a search in PBEsol, and corrected for its size", "program": "VASP 6.6.1, with our DFT code for the band gap and the permittivities, and pydefect 0.10.1 for the correction", "known_error": "Seventeen donors' levels were 0.19 eV from measured ones on average, but the six deeper than 0.1 eV were 0.4 off and the worst 1.7."}, "notes": ["Charges from +1 to −1 were calculated, in a supercell of 72 atoms whose images lie 9.9 Å apart. There, at one mean-value k-point, away from Γ, VASP relaxed eleven defect structures with PBEsol, and then, with r²SCAN, the best at each charge that the defect held. A relaxation stops, often at its first step in the second functional, once it is predicted to gain under 4 meV more in the first or 8 meV in the second, and that gain is counted. One that runs out of steps may have up to 50 meV left. The size correction (after Kumagai and Oba) uses a static permittivity of 4.7 to 5.0 by axis. Of two sites it is on the one that is lowest at a charge of +1, by 0.08 eV in PBEsol. Its other charges were started only there, and on another site its levels may differ.", "Only the nearest neighbours are listed, so longer bonds may be left out.", "In our tests on nine oxides of Zn, Cd or main-group metals, DD-RSH-CAM's gap was always wider than the measured one, by 0.7 eV on average. So this gap may be too wide, and levels may lie nearer one edge or both than is given.", "The remaining notes are on the crystal's structure and ground state.", "The gap in r²SCAN is typically 20 to 30% too narrow, by our tests."], "caution": "Some of these results are doubtful; see the notes after them.", "structure": {"cell": {"a": 9.877, "c": 5.465}, "sites": [["Ge", "3a", 0.2359, 0, "2/3"], ["Si", "3a", 0.7296, 0, "2/3"], ["Si", "6c", 0.232, 0.5026, 0.6811], ["O", "6c", 0.0582, 0.8527, 0.5585], ["O", "6c", 0.0658, 0.3701, 0.5717], ["O", "6c", 0.1408, 0.7072, 0.2306], ["O", "6c", 0.2095, 0.6407, 0.7957]], "relaxed_in": "r²SCAN", "starting_structure": "an ordered model of a disordered alloy, made by putting other elements into a structure from the Materials Project or the Crystallography Open Database and relaxing it with the learned potential PET-OMat"}, "values": {"host_band_gap_eV": 9.96, "stable_charges": [1, -1], "transition_levels": [{"charges": "+1/-1", "above_valence_band_eV": 7.51, "below_conduction_band_eV": 2.45}]}, "ground_state": {"method": "r²SCAN", "program": "our DFT code", "energy_above_hull_meV_per_atom": 22, "magnetic_order": "none"}, "notes_on_the_results": {"notes": ["VASP then ran DD-RSH-CAM on three of the defect's structures and on the perfect cell, with the atoms held. Those are the states that were stable in r²SCAN or might become so, and the hybrid hasn't tested any other charge. The valence-band top is the perfect cell's highest level, moved by r²SCAN's step from its k-point to the true top, and the gap of 10.0 eV is DD-RSH-CAM's by our DFT code. DD-RSH-CAM's share of exact exchange falls from 100% at short range to 40% at long range, which is the inverse of the crystal's electronic permittivity, and is half way between at 0.3 Å.", "As the Fermi level rises through the gap, the defect's charge goes from +1 to −1. (+1/−1) lies 7.51 eV above the valence-band top and 2.45 eV below the conduction-band bottom. It takes more than one electron at once (negative U), and there the charge 0 lies 0.52 eV higher.", "Counting from the valence-band top, the study from r²SCAN's energies, in HSE06's gap of 7.0 eV, has (+1/−1) at 5.17 eV. That puts (+1/−1) 1.80 eV below HSE06's conduction-band bottom.", "At a charge of +1, it has 4 O at 1.53 Å, where Si had 4 O at 1.62 Å. At a charge of −1, it has 4 O at 1.54 Å, where Si had 4 O at 1.62 Å, and lies 0.3 Å off the site, and 2 O atoms have moved 1.7 to 2.0 Å off their sites.", "At a charge of −1, DD-RSH-CAM leaves a force of 2.3 eV/Å, net of any in the perfect cell, on an atom, so that state might gain up to some tenths of an eV by relaxing."]}, "run_times": {"this_property": ["Our DFT code, r²SCAN DFPT permittivity and Born charges with their ground state (36 atoms, 36 k-points, 36-point k-mesh for the density and further k-points of its own for the field's response): 36 s on 16 vCPUs (AMD EPYC).", "Our DFT code, RPA@r²SCAN dielectric matrix at one q-point with its ground state (36 atoms, 2 k-points, 1,926 empty bands, 150 eV screening cutoff): 79 s on 16 vCPUs (AMD EPYC).", "Our DFT code, DD-RSH-CAM single point (36 atoms, 16 k-points): 77 s on 16 vCPUs (AMD EPYC).", "Our DFT code, DD-RSH-CAM's screened stand-in single point with band energies (36 atoms, 16 k-points, bands at 1 k-point): 88 s on 16 vCPUs (AMD EPYC).", "Our DFT code, r²SCAN single point (36 atoms, 36 k-points): 25 s on 4 vCPUs (AMD EPYC).", "Our DFT code, HSE06 single point with band energies (36 atoms, 16 k-points, bands at 1 k-point): 73 s on 16 vCPUs (AMD EPYC).", "Our DFT code, r²SCAN single point with band energies (36 atoms, 45 k-points, bands at 4 k-points): 38 s on 4 vCPUs (AMD EPYC).", "Our DFT code, r²SCAN DFPT Γ-point phonons, permittivity and Born charges with their ground state (36 atoms, 36 k-points, 36-point k-mesh for the density and further k-points of its own for the field's response): 1.9 min on 16 vCPUs (AMD EPYC).", "pydefect, finite-size charge corrections, 12 runs: 2 to 3 s each on 4 vCPUs (AMD EPYC), summing to 30 s.", "Its runs, timed or not, include those on the perfect crystal, and the semilocal search for the defect's structures."]}}